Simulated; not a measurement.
{"formula": "Nb2SnC", "space_group": "P6_3/mmc", "property": "the elastic constants, and the bulk, shear and Young's moduli", "method": {"name": "small strains, starting from the crystal as relaxed in BEEF-vdW", "program": "VASP 6.6.1", "run_in": "BEEF-vdW", "as_run": ["VASP strained the relaxed crystal, in BEEF-vdW."], "in_general": "The cell is strained slightly along each independent direction, its atoms are relaxed, and the elastic constants are read from the stresses, in the ground state's own method and magnetic order. The moduli are Hill's means for a dense polycrystal at 0 K. They say how a perfect crystal gives at first, and nothing of when it yields or breaks. Our DFT code, VASP or ABINIT gives the forces and stresses, and our own scripts fit the constants to them. Outside our DFT code they also relax the atoms, and they correct VASP's stress for its cutoff."}, "notes": ["VASP strained the relaxed crystal, in BEEF-vdW."], "structure": {"cell": {"a": 3.268, "c": 13.941}, "sites": [["Nb", "4f", "1/3", "2/3", 0.582], ["Sn", "2c", "1/3", "2/3", 0.25], ["C", "2a", 0, 0, 0]], "relaxed_in": "BEEF-vdW", "starting_structure": "a calculated one from the Materials Project"}, "values": {"bulk_modulus_in_GPa": 158, "shear_modulus_in_GPa": 81, "Young's_modulus_in_GPa": 208}, "notes_on_the_results": {"notes": ["Elastic constants in GPa (atoms relaxed under strains of about 2%, x along a and y in the plane of a and b): C₁₁ = 253, C₁₂ = 94.8, C₁₃ = 121, C₃₃ = 250, C₄₄ = 96.3.", "A polycrystal, by Hill's mean: bulk modulus 158 GPa, shear modulus 81.1 GPa, Young's modulus 208 GPa, Poisson's ratio 0.28."]}, "run_times": {"this_calculation": ["The learned potential PET-OMat, finite-difference Hessian to precondition DFT's relaxation, 4 runs (8 atoms): 9 s each on 4 vCPUs (AMD EPYC), summing to 36 s.", "VASP, BEEF-vdW relaxation in a fixed cell for the elastic constants, 4 runs (8 atoms, 2,205 k-points): from 6.9 min (2 steps) to 52 min (3 steps) on 16 vCPUs (AMD EPYC), summing to 1.9 h.", "Together these used 30 vCPU-hours."]}}